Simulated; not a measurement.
{"formula": "La4Os6O19", "space_group": "I23", "property": "plasma frequency and Fermi velocity", "method": {"name": "r²SCAN", "program": "The DFT code and BoltzTraP2 26.3.1", "known_error": "In our tests on 28 metals, its plasma frequencies missed the measured ones by 13% in the median and were mostly too high, most of all in the magnets Fe and FeSn, at 1.7 and 2.6 times the measured."}, "notes": ["BoltzTraP2 interpolated the bands from 244 irreducible k-points. The sums over the Fermi surface are at 300 K, without spin–orbit coupling, averaged over magnetic domains. The plasma frequency is Drude's, unscreened. All electrons are taken to have one mean free path λ, which isn't calculated. Correlations that make electrons heavier are left out.", "These are the figures of the magnetic order that is given, and can change much with that order.", "The remaining notes are on the crystal's structure and ground state.", "Without a U, r²SCAN can turn an insulating oxide or halide with moments into a metal.", "The magnetic orders were compared without spin–orbit coupling, which is strong on Os, and can change which is lowest.", "r²SCAN can give a metal moments that are too large, or that the real one lacks, and can choose the wrong order."], "caution": "Some of these results are doubtful; see the notes after them.", "structure": {"cell": {"a": 9.048}, "sites": [["La", "8c", 0.1594, 0.1594, 0.1594], ["Os", "12e", 0.3649, 0.5, 0], ["O", "2a", 0, 0, 0], ["O", "12d", 0.3237, 0, 0], ["O", "24f", 0.0226, 0.3441, 0.7169]], "relaxed_in": "r²SCAN", "starting_structure": "a measured one from the Crystallography Open Database"}, "values": {"plasma_frequency_eV": 0.2, "rms_fermi_velocity_1e5_m_per_s": 1.11, "resistivity_times_mean_free_path_1e-16_ohm_m2": null, "spin_polarisation_of_current_percent": -99}, "ground_state": {"method": "r²SCAN", "program": "dft", "energy_above_hull_meV_per_atom": 0, "magnetic_order": "ferrimagnetic"}, "notes_on_the_results": {"notes": ["The resistivity times λ is 1400 × 10⁻¹⁶ Ω m² in all directions. A product of over 999 isn't given as a value, since it is only rough, and the k-mesh's noise can make it far too low.", "The mean plasma frequency is 0.02 eV for the majority spin and 0.20 eV for the minority spin, which add in squares. In these sums the two spins have 0.00 and 0.02 states per eV and atom. With one relaxation time, the current's spin polarisation is 99%, in favour of the minority spin.", "A plasma frequency under 0.2 eV may be mostly the k-mesh's noise.", "In this method it has few carriers, whose number rests on a slight overlap of the bands, so these figures are only rough.", "The remaining notes are on the crystal's structure and ground state.", "In its magnetic order, a distortion shifts atoms by up to 0.01 Å, which is averaged out in the structure that is given.", "Spin–orbit coupling takes the ground state's density of states at the Fermi level from 0.03 to 0.09 per eV per atom."]}, "run_times": {"this_property": ["r²SCAN single point with band energies, 5 runs (29 atoms, 256 k-points, spin-polarised): from 64 s (bands at 38 k-points) to 4.5 min (bands at 320 k-points) on 16 vCPUs (AMD EPYC), summing to 14 min.", "BoltzTraP2, band interpolation and Boltzmann transport, 3 runs (29 atoms, 10 bands): from 5 s (38 irreducible k-points) to 5 s (244 irreducible k-points) on 4 vCPUs (AMD EPYC), summing to 15 s.", "Together these used 3.8 vCPU-hours."]}}